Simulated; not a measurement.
{"formula": "C3H16Cd2N2O14S3", "space_group": "P-1", "property": "band gap", "method": {"name": "HSE06, without phonons or spin–orbit coupling, but for the values that name the coupling", "program": "dft"}, "notes": ["Coordinates of k are in the reciprocal axes of the conventional cell."], "values": {"band_gap_eV": 6.23, "gap_type": "indirect", "valence_top_at": "zone-boundary point k = (0.5, 0.5, 0.5)", "conduction_bottom_at": "Γ", "least_direct_gap_eV": 6.27, "least_direct_gap_at": "Γ", "band_gap_with_spin_orbit_eV": 6.23}, "structure": {"cell": {"a": 8.183, "b": 8.587, "c": 11.136, "alpha": 83.98, "beta": 73.14, "gamma": 75.34}, "sites": [["N", "2i", 0.1391, 0.3105, 0.217], ["N", "2i", 0.3226, 0.2518, 0.8043], ["H", "2i", 0.022, 0.3659, 0.1973], ["H", "2i", 0.0506, 0.8663, 0.1083], ["H", "2i", 0.0941, -0.0048, 0.8063], ["H", "2i", 0.1636, 0.3843, 0.2729], ["H", "2i", 0.1097, 0.1936, 0.0158], ["H", "2i", 0.1233, 0.2065, 0.2702], ["H", "2i", 0.2142, 0.2324, 0.7842], ["H", "2i", 0.283, 0.3891, 0.0448], ["H", "2i", 0.2894, 0.6913, 0.126], ["H", "2i", 0.2494, 0.0389, 0.0799], ["H", "2i", 0.2871, 0.3678, 0.8357], ["H", "2i", 0.3851, 0.5733, 0.2153], ["H", "2i", 0.4038, 0.23, 0.1214], ["H", "2i", 0.4217, 0.2447, 0.7214], ["H", "2i", 0.3791, 0.011, 0.8623], ["H", "2i", 0.5052, 0.1289, 0.8999], ["Cd", "2i", 0.0499, 0.786, 0.3676], ["Cd", "2i", 0.4518, 0.7238, 0.6062], ["C", "2i", 0.28, 0.2752, 0.0978], ["C", "2i", 0.2428, 0.1535, 0.0264], ["C", "2i", 0.3734, 0.1259, 0.8979], ["S", "2i", 0.1999, 0.5027, 0.5578], ["S", "2i", 0.2578, 0.6863, 0.8745], ["S", "2i", 0.3053, 1.0021, 0.4182], ["O", "2i", 0.0384, 0.1119, 0.8112], ["O", "2i", 0.084, 0.4111, 0.6485], ["O", "2i", 0.1003, 0.671, 0.5457], ["O", "2i", 0.1477, 0.5685, 0.9039], ["O", "2i", 0.1628, 1.0056, 0.3588], ["O", "2i", 0.2048, 0.8062, 0.776], ["O", "2i", 0.2319, 0.0627, 0.5464], ["O", "2i", 0.2375, 0.7746, 0.9874], ["O", "2i", 0.2984, 0.6742, 0.2125], ["O", "2i", 0.2674, 0.4283, 0.4331], ["O", "2i", 0.3492, 0.5015, 0.6082], ["O", "2i", 0.4224, 0.0995, 0.3368], ["O", "2i", 0.4072, 0.8317, 0.4244], ["O", "2i", 0.4451, 0.6063, 0.8205]], "relaxed_in": "r²SCAN+rVV10", "starting_structure": "a measured one from the Crystallography Open Database"}, "ground_state": {"method": "r²SCAN+rVV10", "program": "dft", "energy_above_hull_meV_per_atom": 69, "band_gap_eV": 4.94, "magnetic_order": "none"}, "notes_on_the_results": {"notes": ["Spin–orbit coupling doesn't change the gap in r²SCAN on this structure, and so is taken not to change HSE06's."], "on_the_method": {"known_error": "In our tests on 19 crystals other than halides to which it gave over 6 eV, HSE06 missed the measured gap, mostly an edge of absorption, by 0.65 eV on average, and was usually too narrow."}}, "run_times": {"this_property": ["HSE06 single point with band energies (80 atoms, 12 k-points, bands at 7 k-points): 56 s on 32 vCPUs (AMD EPYC).", "r²SCAN single point, 2 runs (80 atoms): 9 s (18 k-points) and 27 s (60 k-points) on 16 vCPUs.", "r²SCAN single point with band energies, 3 runs (80 atoms, 18 k-points): from 20 s (bands at 15 k-points) to 52 s (bands at 95 k-points) on 16 vCPUs (AMD EPYC), summing to 1.7 min.", "r²SCAN+SOC single point with band energies (80 atoms, 18 k-points, with a search for the band edges over many further k-points): 76 s on 16 vCPUs (AMD EPYC).", "Together these used 86 vCPU-minutes.", "Of these, the runs added for a study of the band edges with spin–orbit coupling (methods run: r²SCAN, r²SCAN+SOC) used 57 vCPU-minutes.", "A calculation may also rest on runs that weren't added for it."]}}